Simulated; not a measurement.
{"material": "HfO2 with Al on 6.25% of the cation sites and compensating vacancies on 1.56% of the O sites, as a (001) film at 0% biaxial strain", "series": ["Fluorite oxides with 2 Al on cation sites and 1 anion vacancy, in a cell of 32 formula units, as a (001) film at 0% strain: the host changes", "HfO2 with 2 X on cation sites and 1 anion vacancy, in a cell of 32 formula units, as a (001) film at 0% strain: the element X changes", "HfO2 with 2n Al on cation sites and n anion vacancies, in a cell of 32 formula units, as a (001) film at 0% strain: the number n changes", "HfO2 with 2 Al on cation sites and 1 anion vacancy, in a cell of 32 formula units, as a (001) film: the strain changes"], "method": "Plane-wave PAW DFT in our DFT code, with static nuclei, in a neutral periodic cell of 32 formula units, Hf30Al2O63. Structures were searched with the learned potential PET-MAD, which also proposed the steps, and relaxed on r²SCAN+rVV10's forces at the k-point (¼, ¼, ¼). Values in r²SCAN, PBEsol and LDA are each relaxed again in that functional, on its own lattice, and HSE06's are single points on the r²SCAN+rVV10 structures. Energies, gaps and charges are taken on four k-points that include Γ, after a search for lower electronic states, which also tries spin in the main method, and in the others if the gap is narrow. A gap is between the last filled and the first empty level there, a defect's included. The smooth cutoff is centred at 570 eV, or 510 eV in HSE06. The film is a bulk cell with no surfaces, whose plane is held at this strain from the same composition's stress-free polar phase (positive is tensile). It can stretch and shear out of that plane. The polar phase's long axis is a, its polar and spacer layers alternate along b, and its polar axis is c. Space groups are those of the pure oxides. Each phase was tested for a plateau by relaxing its atoms further, towards 0.001 eV/Å, and then its cell if they moved, and any fall of over 0.5 meV per formula unit was kept. The cations are in one fixed quasi-random arrangement. Coordinations are Hoppe's effective ones, with their weighted bond lengths. PET-MAD tried each compensating vacancy or guest anion on each site in turn, separately in each stress-free phase. The search for the tetragonal phase leans against forms in which Hf and Zr lose their eighth bond, and of two searches for a sevenfold phase, one that keeps it whole is preferred to one that half collapses. Each rival phase is clamped to the same plane, in the lowest of the orientations that fit it best. The polar phase has the film's named orientation, and is listed again in its own lowest one, which is the fair match for its rivals. Lattices are in the first one's axes. The orientations that are tried follow the pure phase's shape and symmetry, so with dopants or vacancies an untried one can lie lower. The other methods keep the main one's orientations, which needn't be their lowest, as the functionals differ in how far they favour a denser one. A phase that wasn't found may last in an orientation that fits less well. Two cells' levels are lined up by the mean electrostatic potential at their O atoms. There is no vibrational, surface or interface energy.", "known_errors": ["The checks against measurements give mean differences, for r²SCAN+rVV10 unless another method is named. Our marks were set beforehand. A value's is in brackets, and changes between compositions or stresses have to be within 50% of their size, with 80% going the right way.", "The polar phase's lattice constants, against measured ones of HfO2 with Ce, Y or Zr and of ZrO2: 0.6% off on 16 values (mark 1%). This met our marks.", "The HSE06 gap, against a film of Hf0.5Zr0.5O2: 6% too high on 1 value (mark 10%). This met our marks.", "The tetragonal phase's energy over the monoclinic's at 0 K, against the heats of that change in hot HfO2 and ZrO2: 28% too high on 2 values (mark 30%); the change is 98% off. This missed our marks.", "Whether the dopants with which one lab found a high remanent polarisation (Y, La, Sr, Ba, Nd, Sm and Er) favour polar over monoclinic HfO2, at 6.25%, more than those with a low one (Al, Ga, In, Mg, Co and Ni): 42 of 42 pairs go the right way. This met our marks. The order within either group wasn't tested.", "Which way HfO2's phases move with more Y, Sr, Ba, Mg or Ce, against experiment: 5 of 6 go the right way. This met our marks. The wrong one is Mg's.", "Other dopants weren't checked, nor the effects of vacancies or strain.", "VASP's r²SCAN+rVV10 differs by 6% on 23 energies (of 36 meV per formula unit on average).", "In undoped crystals, on 33 energies (of 47 meV per formula unit on average), the differences from the RPA are 6% for r²SCAN+rVV10, 33% for r²SCAN, 13% for PBEsol, 35% for LDA and 50% for HSE06.", "A doped cell's stress-free phases are searched twice, the second time harder. So a lower form may remain.", "Another quasi-random arrangement of the dopants changed 84 energies between phases by 24% on average, and 28 meV per formula unit at most."], "doubts": ["Some of these results are doubtful; see the notes after them."], "energy_over_the_polar_phase_meV_per_formula_unit": {"monoclinic (P2₁/c)": {"r²SCAN+rVV10": -30.8, "r²SCAN": -43.8, "PBEsol": -46.5, "LDA": -37.2, "HSE06": -50.8, "methods_agree_on_the_sign": "yes"}, "antipolar orthorhombic (Pbca)": {"r²SCAN+rVV10": -1.9, "r²SCAN": 5.4, "PBEsol": 0.6, "LDA": -2.2, "HSE06": 9.8, "methods_agree_on_the_sign": "no"}, "tetragonal (P4₂/nmc)": {"r²SCAN+rVV10": 25.4, "r²SCAN": 24.3, "PBEsol": 25.7, "LDA": 23.9, "HSE06": 21.0, "methods_agree_on_the_sign": "yes"}, "non-polar orthorhombic (Pbcn)": {"r²SCAN+rVV10": 72.1, "r²SCAN": 36.5, "PBEsol": 67.7, "HSE06": 8.1, "methods_agree_on_the_sign": "yes among these, but there is no value in LDA"}, "best-oriented polar": {"r²SCAN+rVV10": 0.0, "r²SCAN": 0.0, "PBEsol": 0.0, "LDA": 0.0, "HSE06": 0.0, "methods_agree_on_the_sign": "too close to tell"}}, "lowest_of_these": {"r²SCAN+rVV10": "monoclinic", "r²SCAN": "monoclinic", "PBEsol": "monoclinic", "LDA": "monoclinic", "HSE06": "monoclinic"}, "changes": {"from": "HfO2 with Al on 6.25% of the cation sites and compensating vacancies on 1.56% of the O sites, stress-free", "the monoclinic (P2₁/c) phase's energy over that of the polar phase in the film's named orientation, in meV per formula unit": {"r²SCAN+rVV10": 11.3, "r²SCAN": 15.2, "PBEsol": 11.0, "LDA": 8.8, "HSE06": 17.2, "methods_agree_on_the_sign": "yes"}, "the antipolar orthorhombic (Pbca) phase's energy over that of the polar phase in the film's named orientation, in meV per formula unit": {"r²SCAN+rVV10": 1.6, "r²SCAN": 2.6, "PBEsol": 1.5, "LDA": 1.0, "HSE06": 2.0, "methods_agree_on_the_sign": "too close to tell"}, "the tetragonal (P4₂/nmc) phase's energy over that of the polar phase in the film's named orientation, in meV per formula unit": {"r²SCAN+rVV10": 5.8, "r²SCAN": 5.4, "PBEsol": 5.6, "LDA": 6.5, "HSE06": 5.3, "methods_agree_on_the_sign": "yes", "note": "In the other case the tetragonal cell has lost many of its eighth bonds."}, "the non-polar orthorhombic (Pbcn) phase's energy over that of the polar phase in the film's named orientation, in meV per formula unit": {"r²SCAN+rVV10": 18.3, "r²SCAN": 22.1, "PBEsol": 16.0, "HSE06": 13.9, "methods_agree_on_the_sign": "yes among these, but there is no value in LDA", "note": "The other case's record lists a doubt on this."}, "the polar phase's gap, in eV": {"r²SCAN+rVV10": 0.0, "r²SCAN": 0.0, "PBEsol": 0.0, "LDA": 0.0, "HSE06": 0.0, "methods_agree_on_the_sign": "too close to tell"}, "the polar phase's last filled and first empty levels, in eV": {"HSE06": [0.0, 0.0]}}, "phases": {"polar orthorhombic (Pca2₁)": {"search": "PET-MAD relaxed 17 starts, of which 17 kept this phase, and r²SCAN+rVV10 refined 1.", "r²SCAN+rVV10": {"a_b_c_A": [5.223, 4.998, 5.033], "angles_deg": [90.4, 90.2, 90.0], "volume_per_cation_site_A3": 32.85, "by_element": {"Al": {"coordination": 5.0, "bond_A": 1.904, "bader_charge_e": 2.59}, "Hf": {"coordination": 6.6, "bond_A": 2.123, "bader_charge_e": 2.73}, "O": {"coordination": 3.3, "bond_A": 2.107, "bader_charge_e": -1.38}}, "mean_anion_shifts_from_fluorite_A": {"tetragonal_along_a": 0.353, "polar_along_c": 0.242, "antipolar_along_c": 0.255}, "mean_stress_in_the_plane_GPa": 0.0, "rms_shift_from_the_pure_phase_A": 0.15}, "r²SCAN": {"a_b_c_A": [5.244, 5.01, 5.047], "angles_deg": [90.5, 90.1, 90.0]}, "PBEsol": {"a_b_c_A": [5.219, 4.998, 5.032], "angles_deg": [90.5, 90.2, 90.0]}, "LDA": {"a_b_c_A": [5.167, 4.959, 4.987], "angles_deg": [90.4, 90.4, 90.0]}, "gap_eV": {"r²SCAN+rVV10": 4.26, "r²SCAN": 4.3, "PBEsol": 3.78, "LDA": 3.76, "HSE06": 5.4}, "lowest_sites_found": [{"what": "anion vacancy", "bonded_sites": ["Al", "Hf", "Hf"], "nearest_dopant_A": 2.1}]}, "monoclinic (P2₁/c)": {"search": "PET-MAD relaxed 21 starts, of which 21 kept this phase, and r²SCAN+rVV10 refined 4.", "r²SCAN+rVV10": {"a_b_c_A": [5.223, 4.998, 5.241], "angles_deg": [98.7, 90.5, 90.0], "volume_per_cation_site_A3": 33.81, "by_element": {"Al": {"coordination": 5.2, "bond_A": 1.927, "bader_charge_e": 2.59}, "Hf": {"coordination": 6.6, "bond_A": 2.118, "bader_charge_e": 2.72}, "O": {"coordination": 3.3, "bond_A": 2.106, "bader_charge_e": -1.38}}, "mean_stress_in_the_plane_GPa": 0.0}, "r²SCAN": {"a_b_c_A": [5.244, 5.01, 5.268], "angles_deg": [98.8, 90.5, 90.0]}, "PBEsol": {"a_b_c_A": [5.219, 4.998, 5.251], "angles_deg": [98.9, 90.4, 90.0]}, "LDA": {"a_b_c_A": [5.167, 4.959, 5.2], "angles_deg": [98.9, 90.4, 90.0]}, "gap_eV": {"r²SCAN+rVV10": 4.57, "r²SCAN": 4.59, "PBEsol": 3.98, "LDA": 3.94, "HSE06": 5.71}, "last_filled_and_first_empty_levels'_shifts_from_the_polar_phase_eV": {"HSE06": [-0.02, 0.29]}, "lowest_sites_found": [{"what": "anion vacancy", "bonded_sites": ["Al", "Hf", "Hf"], "nearest_dopant_A": 2.0}]}, "antipolar orthorhombic (Pbca)": {"search": "PET-MAD relaxed 18 starts, of which 18 kept this phase, and r²SCAN+rVV10 refined 3.", "r²SCAN+rVV10": {"a_b_c_A": [5.223, 4.998, 4.976], "angles_deg": [90.4, 90.3, 90.0], "volume_per_cation_site_A3": 32.47, "by_element": {"Al": {"coordination": 5.7, "bond_A": 1.962, "bader_charge_e": 2.6}, "Hf": {"coordination": 6.7, "bond_A": 2.126, "bader_charge_e": 2.72}, "O": {"coordination": 3.4, "bond_A": 2.113, "bader_charge_e": -1.38}}, "mean_stress_in_the_plane_GPa": 0.4}, "r²SCAN": {"a_b_c_A": [5.244, 5.01, 4.988], "angles_deg": [90.4, 90.3, 90.0]}, "PBEsol": {"a_b_c_A": [5.219, 4.998, 4.977], "angles_deg": [90.3, 90.3, 90.0]}, "LDA": {"a_b_c_A": [5.167, 4.959, 4.937], "angles_deg": [90.3, 90.3, 90.0]}, "gap_eV": {"r²SCAN+rVV10": 4.22, "r²SCAN": 4.3, "PBEsol": 3.76, "LDA": 3.72, "HSE06": 5.35}, "last_filled_and_first_empty_levels'_shifts_from_the_polar_phase_eV": {"HSE06": [0.07, 0.02]}, "lowest_sites_found": [{"what": "anion vacancy", "bonded_sites": ["Al", "Hf", "Hf", "Hf"], "nearest_dopant_A": 2.2}]}, "tetragonal (P4₂/nmc)": {"search": "PET-MAD relaxed 17 starts, of which 17 kept this phase, and r²SCAN+rVV10 refined 1.", "r²SCAN+rVV10": {"a_b_c_A": [5.223, 4.998, 5.053], "angles_deg": [89.9, 89.2, 90.0], "volume_per_cation_site_A3": 32.97, "by_element": {"Al": {"coordination": 4.0, "bond_A": 1.792, "bader_charge_e": 2.58}, "Hf": {"coordination": 6.5, "bond_A": 2.124, "bader_charge_e": 2.73}, "O": {"coordination": 3.1, "bond_A": 2.097, "bader_charge_e": -1.38}}, "mean_stress_in_the_plane_GPa": -0.2, "rms_shift_from_the_pure_phase_A": 0.32, "share_of_Hf_and_Zr_with_eight_bonds_of_those_that_vacancies_allow": 0.46}, "r²SCAN": {"a_b_c_A": [5.244, 5.01, 5.064], "angles_deg": [89.8, 89.1, 90.0]}, "PBEsol": {"a_b_c_A": [5.219, 4.998, 5.051], "angles_deg": [89.9, 89.1, 90.0]}, "LDA": {"a_b_c_A": [5.167, 4.959, 5.008], "angles_deg": [90.0, 89.2, 90.0]}, "gap_eV": {"r²SCAN+rVV10": 4.73, "r²SCAN": 4.76, "PBEsol": 4.17, "LDA": 4.14, "HSE06": 5.89}, "last_filled_and_first_empty_levels'_shifts_from_the_polar_phase_eV": {"HSE06": [-0.08, 0.41]}, "lowest_sites_found": [{"what": "anion vacancy", "bonded_sites": ["Al", "Hf", "Hf", "Hf"], "nearest_dopant_A": 2.1}]}, "non-polar orthorhombic (Pbcn)": {"search": "PET-MAD relaxed 18 starts, of which 17 kept this phase, and r²SCAN+rVV10 refined 1.", "r²SCAN+rVV10": {"a_b_c_A": [5.223, 4.998, 5.543], "angles_deg": [89.4, 88.8, 90.0], "volume_per_cation_site_A3": 36.17, "by_element": {"Al": {"coordination": 5.4, "bond_A": 1.921, "bader_charge_e": 2.59}, "Hf": {"coordination": 5.8, "bond_A": 2.089, "bader_charge_e": 2.74}, "O": {"coordination": 2.9, "bond_A": 2.077, "bader_charge_e": -1.39}}, "mean_stress_in_the_plane_GPa": 5.4}, "r²SCAN": {"a_b_c_A": [5.244, 5.01, 5.587], "angles_deg": [89.5, 89.5, 90.0]}, "PBEsol": {"a_b_c_A": [5.219, 4.998, 5.549], "angles_deg": [89.4, 88.7, 90.0]}, "gap_eV": {"r²SCAN+rVV10": 4.3, "r²SCAN": 4.32, "PBEsol": 3.97, "HSE06": 5.53}, "last_filled_and_first_empty_levels'_shifts_from_the_polar_phase_eV": {"HSE06": [-0.2, -0.07]}, "lowest_sites_found": [{"what": "anion vacancy", "bonded_sites": ["Al", "Hf", "Hf"], "nearest_dopant_A": 2.0}]}, "best-oriented polar": {"search": "PET-MAD relaxed 18 starts, of which 18 kept this phase, and r²SCAN+rVV10 refined 2.", "r²SCAN+rVV10": {"a_b_c_A": [5.223, 4.998, 5.033], "angles_deg": [90.4, 90.2, 90.0], "volume_per_cation_site_A3": 32.85, "by_element": {"Al": {"coordination": 5.0, "bond_A": 1.904, "bader_charge_e": 2.59}, "Hf": {"coordination": 6.6, "bond_A": 2.123, "bader_charge_e": 2.73}, "O": {"coordination": 3.3, "bond_A": 2.107, "bader_charge_e": -1.38}}, "mean_stress_in_the_plane_GPa": 0.0}, "r²SCAN": {"a_b_c_A": [5.244, 5.01, 5.047], "angles_deg": [90.5, 90.1, 90.0]}, "PBEsol": {"a_b_c_A": [5.219, 4.998, 5.032], "angles_deg": [90.5, 90.2, 90.0]}, "LDA": {"a_b_c_A": [5.167, 4.959, 4.987], "angles_deg": [90.4, 90.4, 90.0]}, "gap_eV": {"r²SCAN+rVV10": 4.26, "r²SCAN": 4.3, "PBEsol": 3.78, "LDA": 3.76, "HSE06": 5.4}, "last_filled_and_first_empty_levels'_shifts_from_the_polar_phase_eV": {"HSE06": [0.0, 0.0]}}}, "r²SCAN+rVV10_structure_of_the_polar_phase": {"cell_A": [[10.445, 0.0, 0.0], [0.0, 9.997, 0.0], [-0.036, -0.078, 10.066]], "fractional_positions": {"Al": "0.0000 0.0042 0.0081; 0.2175 0.4952 0.2695", "Hf": "0.0149 0.0071 0.4997; 0.9863 0.2384 0.2456; 0.9837 0.2340 0.7590; 0.0239 0.5079 0.0061; 0.0128 0.5046 0.5018; 0.9962 0.7460 0.2486; 0.9834 0.7456 0.7505; 0.2331 0.0103 0.2436; 0.2388 0.0128 0.7427; 0.2665 0.2536 0.0152; 0.2655 0.2422 0.4980; 0.2315 0.5092 0.7459; 0.2745 0.7257 0.0142; 0.2620 0.7339 0.4887; 0.5103 0.0107 0.9977; 0.5151 0.0084 0.4962; 0.4849 0.2495 0.2513; 0.4815 0.2463 0.7507; 0.5254 0.5108 0.9949; 0.5143 0.5090 0.4950; 0.4895 0.7425 0.2506; 0.4775 0.7421 0.7436; 0.7346 0.0095 0.2449; 0.7300 0.0087 0.7485; 0.7645 0.2423 0.9991; 0.7673 0.2407 0.4993; 0.7405 0.5081 0.2494; 0.7355 0.5116 0.7460; 0.7728 0.7476 0.9988; 0.7656 0.7413 0.4967", "O": "0.1350 0.1482 0.1279; 0.1158 0.1403 0.3771; 0.1359 0.1469 0.6297; 0.1006 0.0889 0.8824; 0.0714 0.4069 0.1840; 0.1827 0.4077 0.4303; 0.0641 0.4074 0.6827; 0.1825 0.4059 0.9209; 0.1555 0.6243 0.1372; 0.1127 0.6343 0.3752; 0.1314 0.6438 0.6254; 0.1213 0.6578 0.8834; 0.0827 0.8974 0.1346; 0.1729 0.8974 0.4064; 0.0727 0.9061 0.6727; 0.3856 0.1138 0.1268; 0.3648 0.1023 0.3744; 0.3830 0.1052 0.6255; 0.3529 0.1171 0.8772; 0.3169 0.3578 0.1877; 0.4357 0.3351 0.4345; 0.3167 0.3429 0.6770; 0.4359 0.3430 0.9334; 0.4080 0.6229 0.1105; 0.3578 0.5972 0.3586; 0.3805 0.6055 0.6169; 0.3690 0.6034 0.8698; 0.3253 0.8472 0.1744; 0.4302 0.8361 0.4282; 0.3125 0.8412 0.6677; 0.3987 0.8597 0.9124; 0.6344 0.1454 0.1229; 0.6164 0.1445 0.3726; 0.6324 0.1454 0.6236; 0.6059 0.1430 0.8744; 0.5720 0.4116 0.1770; 0.6838 0.4095 0.4291; 0.5661 0.4134 0.6797; 0.6901 0.4120 0.9244; 0.6502 0.6433 0.1234; 0.6168 0.6421 0.3725; 0.6307 0.6465 0.6209; 0.6166 0.6517 0.8716; 0.5694 0.9081 0.1710; 0.6796 0.9075 0.4230; 0.5631 0.9097 0.6758; 0.6746 0.9084 0.9269; 0.8892 0.0983 0.1152; 0.8663 0.1032 0.3713; 0.8848 0.1037 0.6232; 0.8505 0.1163 0.8682; 0.8201 0.3378 0.1787; 0.9328 0.3372 0.4274; 0.8197 0.3401 0.6798; 0.9409 0.3366 0.9367; 0.8979 0.6114 0.1261; 0.8674 0.6062 0.3747; 0.8815 0.6069 0.6247; 0.8703 0.6089 0.8759; 0.8256 0.8432 0.1787; 0.9321 0.8414 0.4245; 0.8169 0.8420 0.6753; 0.9345 0.8581 0.9224"}}, "notes_on_the_results": {"doubts": ["The cell that is listed as tetragonal is so only on average. It has distorted with the cell's own period, and only 46% of the Hf and Zr that could have eight bonds keep them. An undistorted tetragonal phase would lie higher.", "In LDA, the Pbcn phase relaxed to a structure nearer to the monoclinic phase. It ended 0.14 Å rms from the pure monoclinic phase, with 0 atoms over 0.7 Å from its sites, and 17% of the way to the Pbcn phase."]}, "run_times": ["one phase's search with PET-MAD, and its r²SCAN+rVV10 relaxations in our DFT code, 10 runs (95 atoms): 638 to 3,244 s each on 4 vCPUs (AMD EPYC).", "tighter r²SCAN+rVV10 relaxations of the phases in our DFT code, 7 runs (95 atoms): 69 to 208 s each on 8 vCPUs (AMD EPYC, Intel Xeon).", "one phase's r²SCAN+rVV10 relaxations in our DFT code as a clamped film, with starts and steps from PET-MAD, 6 runs (95 atoms): 124 to 558 s each on 8 vCPUs (AMD EPYC, Intel Xeon).", "r²SCAN+rVV10 single points in our DFT code, with a search for lower electronic states and Bader charges (95 atoms): 4,489 s on 8 vCPUs (Intel Xeon).", "the phases, bands and saddle relaxed again in r²SCAN, in our DFT code, with steps from PET-MAD (95 atoms): 6,676 s on 8 vCPUs (Intel Xeon).", "tighter r²SCAN relaxations of the phases in our DFT code (95 atoms): 947 s on 8 vCPUs (Intel Xeon).", "r²SCAN single points in our DFT code, with a search for lower electronic states (95 atoms): 810 s on 8 vCPUs (AMD EPYC).", "the phases, bands and saddle relaxed again in PBEsol, in our DFT code, with steps from PET-MAD (95 atoms): 5,132 s on 8 vCPUs (Intel Xeon).", "tighter PBEsol relaxations of the phases in our DFT code (95 atoms): 230 s on 8 vCPUs (AMD EPYC).", "PBEsol single points in our DFT code, with a search for lower electronic states (95 atoms): 349 s on 8 vCPUs (Intel Xeon).", "the phases, bands and saddle relaxed again in LDA, in our DFT code, with steps from PET-MAD (95 atoms): 1,986 s on 8 vCPUs (AMD EPYC).", "tighter LDA relaxations of the phases in our DFT code (95 atoms): 218 s on 8 vCPUs (Intel Xeon).", "LDA single points in our DFT code, with a search for lower electronic states (95 atoms): 253 s on 8 vCPUs (Intel Xeon).", "HSE06 single points in our DFT code, with a search for lower electronic states (95 atoms): 8,385 s on 16 vCPUs (Intel Xeon)."]}